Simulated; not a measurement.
{"formula": "CH3O3", "space_group": "P2_1/c", "property": "effective masses", "method": {"name": "r²SCAN+rVV10 without spin–orbit coupling or phonons, as the bare bands' conductivity masses, averaged over each edge's carriers at 300 K", "program": "The DFT code and BoltzTraP2 26.3.1"}, "notes": ["A carrier's mass is the harmonic mean over directions.", "The distance to the next band is the least at one k-point, among the states within 0.1 eV of the edge.", "Coordinates of k are in the reciprocal axes of the conventional cell.", "The remaining notes are on the crystal's structure and ground state.", "In a crystal of molecules, the gap in r²SCAN+rVV10 was typically 35 to 45% narrower than by G₀W₀ in our tests."], "values": {"electron_mass_mₑ": 4.6, "electron_masses_by_direction_mₑ": {"along b": 1.9, "along c": 10, "normal to the bc plane": 27}, "electron_density_of_states_mass_mₑ": 5.5, "effective_density_of_conduction_states_at_300_K_per_cm3": 3.2e+20, "conduction_bottom_at": "zone-boundary point k = (0.5, 0, 0)", "distance_to_the_next_conduction_band_eV": 0.0, "hole_mass_mₑ": 3.9, "hole_masses_by_direction_mₑ": {"at 24° from [101]": 1.5, "along b": 14, "at 12° from [10−1]": 42}, "hole_density_of_states_mass_mₑ": 8.5, "effective_density_of_valence_states_at_300_K_per_cm3": 6.2e+20, "valence_top_at": "zone-boundary point k = (0.5, 0, 0)", "distance_to_the_next_valence_band_eV": 0.05}, "structure": {"cell": {"a": 6.061, "b": 3.359, "c": 11.635, "beta": 104.27}, "sites": [["C", "4e", 0.0977, 0.0616, 0.053], ["H", "4e", 0.2056, 0.0322, 0.2277], ["H", "4e", 0.3104, 0.207, 0.391], ["H", "4e", 0.4971, 0.5359, 0.8508], ["O", "4e", 0.0673, 0.5532, 0.653], ["O", "4e", 0.2601, 0.2527, 0.0363], ["O", "4e", 0.3729, 0.1528, 0.3225]], "relaxed_in": "r²SCAN+rVV10", "starting_structure": "a measured one from the Crystallography Open Database"}, "ground_state": {"method": "r²SCAN+rVV10", "program": "dft", "energy_above_hull_meV_per_atom": 44, "magnetic_order": "none"}, "notes_on_the_results": {"notes": ["The remaining notes are on the crystal's structure and ground state.", "Its volume ends 7% smaller than in the measured structure from which it began. The calculation leaves out thermal and zero-point expansion."], "on_the_method": {"known_error": "We have no test on crystals of molecules or on bands as narrow as its electrons' and holes', whose masses depend strongly on the functional, and whose real carriers often hop as small polarons."}}, "run_times": {"this_property": ["r²SCAN+rVV10 single point with band energies, 6 runs (28 atoms, 40 k-points): from 6 s (bands at 35 k-points) to 25 s (bands at 320 k-points) on 16 vCPUs (Intel Xeon), summing to 1.7 min.", "BoltzTraP2, band interpolation and Boltzmann transport (28 atoms, 4 bands, 607 irreducible k-points): 24 s on 4 vCPUs (Intel Xeon).", "Together these used 29 vCPU-minutes."]}}